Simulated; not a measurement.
{"step": "Ir(hfac)(CO)2* → Ir(CO)2* + hfac*", "covered_by": "Si*, 12 in the cell, or 7.4 a nm²", "abbreviations": {"hfac": "hexafluoroacetylacetonate, C5HO2F6"}, "face": "Ir(111)", "about": "Part of a network of reactions for the thermal atomic layer deposition of Ir on itself. The slab was cut from the crystal at rev-vdW-DF2's lattice (a = 3.859 Å), and is 11.1 Å thick, with its lowest 67% of atoms held. In rev-vdW-DF2's tests of this slab with Cl, CO and an adatom, a finer k-mesh than the energies' moved an energy of adsorption by up to 0.02 eV (1.0%), a wider cell (where the site was the same) by 0.05 eV (2.3%), and more held layers by 0.06 eV (2.9%), where the percentages are of those energies' mean size.", "method": "Plane-wave PAW DFT in our DFT code. rev-vdW-DF2 made the structures and vibrations, from starts that learned potentials proposed, and r²SCAN+rVV10, optB88-vdW and RPBE are single points on those structures. optB88-vdW is close kin to rev-vdW-DF2, so their agreement shows little. RPBE has no dispersion, so it binds large fragments too weakly, to the slab and to each other. A star marks what is adsorbed. Energies are electronic, with no zero-point energy unless they say so. PET-MAD ran with D3 dispersion. The slab is Ir150, with its lowest 100 atoms held, in a cell of 1.61 nm² by 30 Å, with a dipole correction. Its k-mesh is 2×2 shifted for structures and 3×3 shifted for energies, which are extrapolated from a Gaussian smearing of 0.2 eV. Each energy had a search for lower electronic states. rev-vdW-DF2's also tested for a magnet, and the other methods have spin only where it found one. In a bond or a structure the slab's atoms are marked (s) and the layer's (l), and z is from the slab's highest atom under the layer alone. Atoms count as bonded within 1.22 times the sum of their covalent radii plus 0.1 Å, and hollows of different stacking aren't told apart. Wavenumbers are with the slab held still, so by the reduced mass the stretch of a bond to one of its atoms is too low, by up to about half where that atom is much the lighter. The layer is held still too, so the stretch of a heavy atom's bond to one of its light atoms can be several times too low. The layer serves as the surface. Its atoms stay near their places in the lowest arrangement found in which all touch the slab, and none of the slab's moves by over about 1.8 Å. Each energy is taken against that layer alone. Whatever the equation names is added to the whole layer. Whether such a layer would form, or last at a process's temperature, isn't tested here. Each reactant and product is at its lowest found, in a cell of its own with the whole layer.", "the_layer_alone_in_rev-vdW-DF2": {"copies_by_their_bonds": {"Si to 3 Ir": 12}, "contacts_of_bonding_length_between_copies": {"Si–Si": 10}}, "search": "The learned potential PET-MAD began 64 scans, and refined the lowest. DFT tried 1 of its lowest paths, and a lower one may exist. Moves between sites are taken to be faster than the step.", "known_errors": ["Against 15 barriers of small molecules on Ru, Rh, Ir and NiAl, derived from measurements (three are those of functionals that match molecular beams, one of them RPBE), the mean absolute error was 0.41 eV (46% of the mean size) in rev-vdW-DF2, 0.50 (55%) in r²SCAN+rVV10, 0.35 (39%) in optB88-vdW and 0.16 (18%) in RPBE. On average rev-vdW-DF2 put the 7 from the gas 0.56 eV (77%) too low, the 5 splittings on the surface 0.29 eV (31%) too low and the 3 recombinations 0.28 eV (22%) too high. In rev-vdW-DF2, 29 differences between them of over 0.2 eV (0.87 on average) were 58% off, and 86% had the right sign. So rev-vdW-DF2 missed our pass mark (0.2 eV and 25%, with differences under 50% off and 85% right in sign). RPBE met it. Trends between faces are barely tested. No measured case had a halogen, a precursor or a large ligand, or was on Mo or a silicide.", "In all 26 whole reactions that were checked against tabulated enthalpies (of metal halides, carbonyls and RuO₄), all four methods put the way from the gaseous precursor to the film too far uphill, by a mean 1.6 to 1.9 eV a molecule (47% to 57% of the mean size). Their spread doesn't show this error, and how it's shared among the steps is unknown.", "That check is of clean faces. Among spectators only two values were checked, water's binding among O on Ru and CO's barrier to burning among O on Rh (with 0.44 of a layer, against the measured 0.5), and the mean absolute error was 0.18 eV (20% of the mean size) in rev-vdW-DF2, 0.33 (37%) in r²SCAN+rVV10, 0.18 (21%) in optB88-vdW and 0.27 (30%) in RPBE. These are too few for a pass.", "A lower arrangement may exist. A fragment that is no step's reactant has seldom had such a start.", "Of 161 random states and tops on covered faces, a search twice as long from another seed found one lower by over 0.1 eV for 29 (18%), by 1.12 eV at most, and only a higher one for 25. It found one for 1 of the 2 that had none.", "In 14 random cases with no spin in the narrower cells, VASP's r²SCAN+rVV10 gave the saddles' heights over their two ends within 0.008 eV of this program's on average (1.0% of their mean size), and 0.04 eV at worst."], "outcome": "On the lowest proposed path DFT couldn't converge this step's saddle, so the barrier is only an estimate, which may be too high or too low. The top is no stationary point: DFT relaxed it with its reacting coordinates held where PET-MAD's path was highest, and with springs on any other bond within the adsorbate that was about to part. ", "top_above_the_reactants_eV": {"clean": {"rev-vdW-DF2": 0.85, "r²SCAN+rVV10": 0.81, "optB88-vdW": 0.87, "RPBE": 0.88}}, "top_above_the_free_molecule_eV": {"clean": {"rev-vdW-DF2": -2.0, "r²SCAN+rVV10": -2.8, "optB88-vdW": -1.97, "RPBE": 0.81}}, "in_rev-vdW-DF2": {"apart": {"Ir(hfac)(CO)2*": "Ir to 1 Si; C to 1 Si (×2); O to 1 Si"}, "at_the_top": {"bonds_to_the_slab_Å": {"Ir1–Si(l)": [2.47, 2.85], "Ir1–Ir(s)": [2.79, 3.03, 3.08], "O6–Si(l)": [1.7], "C7–Si(l)": [1.92], "C8–Si(l)": [2.06], "O11–Si(l)": [1.69]}, "own_bonds_Å": {"Ir1–C2": 1.87, "C2–O3": 1.15, "Ir1–C4": 1.91, "C4–O5": 1.15, "O6–C7": 1.43, "C7–C8": 1.57, "C8–C10": 1.54, "C10–O11": 1.4, "C10–C12": 1.54, "C12–F13": 1.35, "C12–F14": 1.35, "C12–F15": 1.37, "C7–C16": 1.53, "C16–F17": 1.35, "C16–F18": 1.35, "C16–F19": 1.36}, "bader_charge_e": -2.98, "bader_charges_e": {"Ir1": 0.17, "C2": 0.98, "O3": -1.08, "C4": 0.94, "O5": -1.08, "O6": -1.28, "C7": -0.07, "C8": -0.5, "C10": 0.46, "O11": -1.33, "C12": 1.74, "F13": -0.63, "F14": -0.63, "F15": -0.61, "C16": 1.75, "F17": -0.63, "F18": -0.62, "F19": -0.63}, "work_function_eV": {"the_layer_alone": 5.2, "with_it": 5.42}, "wavenumbers_cm-1": "24i 52 60 65 66 76 81 82 90 105 110 114 124 138 156 176 215 243 256 278 303 346 380 393 398 439 445 467 496 506 512 514 523 527 569 599 633 656 695 748 753 862 916 941 988 1016 1050 1073 1089 1108 1133 1165 1199 1259 1987 2023 2915", "structure_Å": "Ir1 0.00 0.00 2.47; C2 -0.71 1.26 3.67; O3 -1.01 2.09 4.41; C4 1.60 -0.14 3.51; O5 2.49 -0.13 4.24; O6 1.28 -2.82 3.27; C7 0.33 -3.89 3.34; C8 -1.20 -3.51 3.35; H9 -1.64 -4.04 4.21; C10 -1.61 -2.04 3.53; O11 -2.95 -1.84 3.16; C12 -1.55 -1.61 5.01; F13 -2.19 -0.43 5.21; F14 -0.29 -1.49 5.47; F15 -2.19 -2.51 5.81; C16 0.70 -4.74 4.55; F17 1.99 -5.14 4.49; F18 0.54 -4.09 5.72; F19 -0.09 -5.85 4.60; Ir(s) -0.93 -0.62 -0.08; Ir(s) 1.76 -0.56 0.01; Ir(s) 0.36 1.74 0.02; Si(l) 1.63 -2.21 1.72; Si(l) -2.31 0.42 1.68; Si(l) 0.52 -4.80 1.66; Si(l) -2.18 -4.38 1.76; Si(l) -3.68 -2.17 1.67"}}, "notes": ["On the clean face, the reactants are still whole on both sides of the saddle, so it only changes how they're bound."], "notes_on_the_results": {"doubts": ["Ir(hfac)(CO)2* moves an atom of the slab or the layer by 1.46 Å, so it doesn't simply lie on the face as that was cut."]}, "run_times": ["a search for a fragment's layers with the learned potential PET-MAD (179 atoms): 1,794 s on 16 vCPUs (AMD EPYC).", "anneals by molecular dynamics, and relaxations with a learned potential, and not DFT (162 atoms): 103 s on one shared H100.", "relaxations with a learned potential, and not DFT (162 atoms): 1 s on one shared H100.", "rev-vdW-DF2 relaxation of a slab in our DFT code, 4 runs (162 atoms): 174 to 242 s each on 16 vCPUs (AMD EPYC, Intel Xeon).", "a run of our DFT code that needed more memory, 3 runs (162 to 181 atoms): 248 to 488 s each on 16 vCPUs (Intel Xeon).", "rev-vdW-DF2 single point on a slab in our DFT code, with a search for lower electronic states, 3 runs (162 to 181 atoms): 625 to 1,292 s each on 32 vCPUs (AMD EPYC, Intel Xeon).", "a search for a fragment's poses with the learned potential PET-MAD (181 atoms): 4,191 s on 16 vCPUs (Intel Xeon).", "a search for a step's saddles with the learned potential PET-MAD (181 atoms): 14,946 s on 16 vCPUs (Intel Xeon).", "rev-vdW-DF2 search for a saddle and its ends in our DFT code, with the learned potential PET-MAD choosing the steps (181 atoms): 14,048 s on 16 vCPUs (AMD EPYC).", "r²SCAN+rVV10 single point on a slab in our DFT code, with a search for lower electronic states, 2 runs (162 to 181 atoms): 712 to 1,078 s each on 16 vCPUs (AMD EPYC, Intel Xeon).", "optB88-vdW single point on a slab in our DFT code, with a search for lower electronic states, 2 runs (162 to 181 atoms): 249 to 472 s each on 16 vCPUs (AMD EPYC, Intel Xeon).", "RPBE single point on a slab in our DFT code, with a search for lower electronic states, 2 runs (162 to 181 atoms): 132 to 185 s each on 16 vCPUs (AMD EPYC).", "rev-vdW-DF2 single point on a slab in our DFT code, with a search for lower electronic states (162 atoms): 105 s on 16 vCPUs (AMD EPYC).", "rev-vdW-DF2 force constants of an adsorbate by finite differences in our DFT code, 4 runs (181 atoms): 1,685 to 4,817 s each on 16 vCPUs (AMD EPYC, Intel Xeon)."]}